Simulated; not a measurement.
{"formula": "LaAlO3", "space_group": "R-3c", "property": "a dopant's or impurity's charge states, levels and formation energy", "of": {"defect": "Rh on Al's site"}, "series": ["Guests on Al's site in LaAlO3 (R-3c)", "Rh on Al's site in different crystals"], "results": {"r²SCAN": {"method": {"name": "r²SCAN supercell at one k-point, searched from several starting structures in PBEsol, corrected for its size, and set against HSE06's band edges, with the energies of the states that are stable or nearly so from a larger supercell of 200 atoms", "program": "VASP 6.6.1 for the supercells and the alignment of the band edges, and our DFT code for the host's permittivities, gap in HSE06 and competing phases, with our own scripts for the search, the relaxations and the size correction", "known_error": "As it's run here, against 33 measured levels of 4d and 5d metals on a site (21 in Si or Ge), this method was 0.18 eV off on average, or 14% of the gap (35% at worst), and mostly too high, where guessing mid-gap is 26% off. Any that it didn't find in the gap (5) count as at its edge. That passed our mark. The tests of the method as it's run here weren't blind: the calculation, and our rules for which values count, were refined after results on those cases had been seen, though nothing was fitted to them. Formation energies were checked only for 8 interstitial 3d metals in Si, and were 0.43 eV (16%) from measured ones on average, and mostly too low.", "formation_energies": "They are VASP's, all lowered by 0.12 eV, which is our DFT code's difference from it on single points at a charge of 0, each with its own elements. That is because VASP's PAW files here are lighter. At a charge of +3 the shifted energy still lies about 0.11 eV above our DFT code's."}, "values": {"host_band_gap_in_HSE06_eV": 5.32, "stable_charges": [3, 2, 1, 0, -1, -2], "further_charges_may_be_stable": true, "transition_levels": [{"charges": "+3/+2", "above_valence_band_eV": 0.66, "below_conduction_band_eV": 4.66}, {"charges": "+2/+1", "above_valence_band_eV": 1.09, "below_conduction_band_eV": 4.23}, {"charges": "+1/0", "above_valence_band_eV": 1.69, "below_conduction_band_eV": 3.63}, {"charges": "0/-1", "above_valence_band_eV": 4.63, "below_conduction_band_eV": 0.69}, {"charges": "-1/-2", "above_valence_band_eV": 4.93, "below_conduction_band_eV": 0.39}], "formation_energy_with_fermi_level_at_valence_band_top_eV": {"+3": -2.96, "+2": -2.3, "+1": -1.21, "0": 0.48, "-1": 5.11, "-2": 10.04}, "formation_energy_with_fermi_level_in_mid_gap_eV": 0.48, "growth_for_these_energies": {"favours_the_defect": "most", "chemical_potentials_from_elements_at_0_K_eV": {"Rh": -0.69, "Al": -6.81}, "in_equilibrium_with": ["solid LaRhO₃ from the Materials Project"]}, "unpaired_electrons": {"+3": 3, "+2": 2, "+1": 1, "0": 0, "-1": 1, "-2": 2}, "capture_of_a_carrier": {"charge_before": 1, "captures": "electron", "zero_phonon_line_eV": 3.63, "relaxation_energy_eV": 0.75, "mean_phonon_energy_meV": 75, "huang_rhys_factor": 10.0, "classical_barrier_to_nonradiative_capture_eV": 2.79, "emission_peak_if_radiative_eV": 2.88, "emission_width_at_300_K_eV": 0.59}}, "bader_charges": {"method": "Bader's partition of r²SCAN's density in our DFT code, on VASP's structures and spins, in units of e. They are usually much smaller than formal charges.", "by_the_cell's_charge": {"+3": {"guest": 1.96, "atom_that_it_replaces": 2.6, "nearest_neighbours": [{"element": "O", "count": 6, "mean_charge": -1.2, "in_the_perfect_crystal": -1.58}]}, "+2": {"guest": 1.82, "atom_that_it_replaces": 2.6, "nearest_neighbours": [{"element": "O", "count": 6, "mean_charge": -1.26, "in_the_perfect_crystal": -1.58}]}, "+1": {"guest": 1.63, "atom_that_it_replaces": 2.6, "nearest_neighbours": [{"element": "O", "count": 6, "mean_charge": -1.32, "in_the_perfect_crystal": -1.58}]}, "0": {"guest": 1.37, "atom_that_it_replaces": 2.6, "nearest_neighbours": [{"element": "O", "count": 6, "mean_charge": -1.38, "in_the_perfect_crystal": -1.58}]}, "−1": {"guest": 1.05, "atom_that_it_replaces": 2.6, "nearest_neighbours": [{"element": "O", "count": 6, "mean_charge": -1.42, "in_the_perfect_crystal": -1.58}]}, "−2": {"guest": 0.7, "atom_that_it_replaces": 2.6, "nearest_neighbours": [{"element": "O", "count": 6, "mean_charge": -1.46, "in_the_perfect_crystal": -1.58}]}}}, "second_code": {"method": "Our DFT code repeated the stable states in r²SCAN as single points on VASP's structures and spins, with its own PAW files and its own energies of the elements. It then searched each for a lower electronic state, with the spin free and the atoms held. The structures, the band edges, any change in a larger supercell and any hydrogen-like estimate are taken from the first calculation, so those aren't checked.", "levels_above_valence_band": {"(+3/+2)": {"VASP_eV": 0.66, "dft_eV": 0.7, "difference_as_percent_of_the_gap": 0.9}, "(+2/+1)": {"VASP_eV": 1.09, "dft_eV": 1.12, "difference_as_percent_of_the_gap": 0.6}, "(+1/0)": {"VASP_eV": 1.69, "dft_eV": 1.71, "difference_as_percent_of_the_gap": 0.5}, "(0/−1)": {"VASP_eV": 4.63, "dft_eV": 4.61, "difference_as_percent_of_the_gap": -0.5}, "(−1/−2)": {"VASP_eV": 4.93, "dft_eV": 4.89, "difference_as_percent_of_the_gap": -0.8}}, "formation_energy_from_the_elements_in_mid_gap": {"VASP_eV": 6.72, "dft_eV": 6.6, "difference_as_percent": -1.8}, "search_by_charge": {"+3": "It found no state more than 0.05 eV lower.", "+2": "It found no state more than 0.05 eV lower.", "+1": "It found no state more than 0.05 eV lower.", "0": "It found no state more than 0.05 eV lower.", "−1": "It found no state more than 0.05 eV lower.", "−2": "It found no state more than 0.05 eV lower."}}, "g0w0": {"method": "Our DFT code ran G₀W₀ from r²SCAN, without spin–orbit coupling, on the host's own cell, with a k-mesh of 3×3×3, and on the defect's closed shells, with the supercell's 80 sites and one k-point. A closed shell's quasiparticle gives the level with the atoms held, and our own code corrects that for the cell's size, taking its charge as a point. VASP's energy of the relaxation that follows is added where an electron leaves, and subtracted where one arrives. A level that takes several electrons at once is the mean of its steps. These levels weren't converged in the cell's size or checked against measurements, and a d or f level can depend strongly on the functional from which G₀W₀ starts.", "host's_gap_eV": 5.89, "levels": {"(+1/0)": {"r²SCAN's_level_as_percent_of_HSE06's_gap": 32, "G₀W₀'s_level_above_its_valence_band_eV": 1.8, "as_percent_of_its_gap": 31, "steps": [{"from_charge": 0, "to_charge": 1, "G₀W₀'s_level_with_the_atoms_held_eV": 1.03, "r²SCAN's_relaxation_energy_eV": 0.78, "change_in_a_larger_supercell_eV": -0.01}]}, "(0/−1)": {"r²SCAN's_level_as_percent_of_HSE06's_gap": 87, "G₀W₀'s_level_above_its_valence_band_eV": 4.81, "as_percent_of_its_gap": 82, "steps": [{"from_charge": 0, "to_charge": -1, "G₀W₀'s_level_with_the_atoms_held_eV": 5.9, "r²SCAN's_relaxation_energy_eV": 1.09, "change_in_a_larger_supercell_eV": 0.01}]}}}}, "HSE06": {"method": {"name": "HSE06 supercell at one k-point, with the atoms relaxed from where r²SCAN left them after a search in PBEsol, and also from where the other hybrid did, and corrected for its size, with r²SCAN's changes of energy in a larger supercell of 200 atoms", "program": "Our DFT code, after the semilocal runs in VASP 6.6.1, with our own scripts for the search, the relaxations and the size correction", "known_error": "As it's run here, against 33 measured levels of 4d and 5d metals on a site (21 in Si or Ge), this method was 0.12 eV off on average, or 10% of the gap (32% at worst), and mostly too high, where guessing mid-gap is 26% off. Any that it didn't find in the gap (6) count as at its edge. That passed our mark. The tests of the method as it's run here weren't blind: the calculation, and our rules for which values count, were refined after results on those cases had been seen, though nothing was fitted to them."}, "values": {"host_band_gap_eV": 5.48, "stable_charges": [3, 2, 1, 0, -1, -2], "further_charges_may_be_stable": true, "transition_levels": [{"charges": "+3/+2", "above_valence_band_eV": 0.2, "below_conduction_band_eV": 5.28}, {"charges": "+2/+1", "above_valence_band_eV": 0.66, "below_conduction_band_eV": 4.82}, {"charges": "+1/0", "above_valence_band_eV": 1.44, "below_conduction_band_eV": 4.04}, {"charges": "0/-1", "above_valence_band_eV": 4.49, "below_conduction_band_eV": 0.99}, {"charges": "-1/-2", "above_valence_band_eV": 4.95, "below_conduction_band_eV": 0.53}], "capture_of_a_carrier": {"charge_before": 1, "captures": "electron", "zero_phonon_line_eV": 4.04, "relaxation_energy_eV": 0.87, "mean_phonon_energy_meV": 82, "huang_rhys_factor": 10.6, "classical_barrier_to_nonradiative_capture_eV": 2.91, "emission_peak_if_radiative_eV": 3.18, "emission_width_at_300_K_eV": 0.65}}}, "DD-RSH-CAM": {"method": {"name": "DD-RSH-CAM supercell at one k-point, with the atoms relaxed from where r²SCAN left them after a search in PBEsol, and corrected for its size, with r²SCAN's changes of energy in a larger supercell of 200 atoms", "program": "Our DFT code, after the semilocal runs in VASP 6.6.1, with our own scripts for the search, the relaxations and the size correction", "known_error": "As it's run here, against 31 measured levels of 4d and 5d metals on a site (21 in Si or Ge), this method was 0.17 eV off on average, or 13% of the gap (32% at worst), and mostly too high, where guessing mid-gap is 25% off. Any that it didn't find in the gap (6) count as at its edge. That passed our mark. It gave no value for 2 more. The tests of the method as it's run here weren't blind: the calculation, and our rules for which values count, were refined after results on those cases had been seen, though nothing was fitted to them."}, "values": {"host_band_gap_eV": 6.42, "stable_charges": null, "transition_levels": [{"charges": "+2/+1", "above_valence_band_eV": 1.1, "below_conduction_band_eV": 5.32}, {"charges": "+1/0", "above_valence_band_eV": 1.92, "below_conduction_band_eV": 4.5}, {"charges": "0/-1", "above_valence_band_eV": 5.04, "below_conduction_band_eV": 1.38}, {"charges": "-1/-2", "above_valence_band_eV": 5.47, "below_conduction_band_eV": 0.94}], "capture_of_a_carrier": {"charge_before": 1, "captures": "electron", "zero_phonon_line_eV": 4.5, "relaxation_energy_eV": 0.95, "mean_phonon_energy_meV": 85, "huang_rhys_factor": 11.2, "classical_barrier_to_nonradiative_capture_eV": 3.31, "emission_peak_if_radiative_eV": 3.55, "emission_width_at_300_K_eV": 0.69}}}}, "agreement": "The functionals r²SCAN and HSE06 agree that this defect can turn positive (a donor level) or negative (an acceptor level), and that it is stable at a charge of +3, +2, +1, 0, −1 and −2. A level counts here however deep it is, and needn't dope the crystal. Further charges may be stable in each. The defect has no settled list of charges in DD-RSH-CAM. Of the levels that can be compared, (+2/+1) differs most: r²SCAN, HSE06 and DD-RSH-CAM put it 20%, 12% and 17% of the way up their gaps, and differ by 8% of the gap. These results aren't independent: the hybrids start from r²SCAN's structures and spins, or from each other's, and try no other charge, and r²SCAN takes HSE06's band edges. At a charge of +4 their spins differ, with a net moment of 0 μB in r²SCAN, 4 μB in HSE06 and 2 μB in DD-RSH-CAM.", "formation_energy_from_the_elements_in_mid_gap": {"about": "The guest comes from its element at 0 K, and any atom that it replaces returns to its own, so no compound limits their chemical potentials. The Fermi level is in the middle of HSE06's gap, and each method has its own lowest charge there. The elements have r²SCAN's structures and magnetic orders in each method, but for weak moments and moves worth under 0.05 eV, and any change that r²SCAN found in a larger supercell is added in each. Unless it's noted otherwise, the r²SCAN and rev-vdW-DF2 values are VASP's, shifted by our DFT code's difference from it on single points in r²SCAN. The HSE06 value comes from the same code and supercells as its levels, with no dispersion forces. The rev-vdW-DF2 value comes from single points in VASP on r²SCAN's structures and spins, at each charge within 0.5 eV of the lowest in r²SCAN. HSE06's and rev-vdW-DF2's formation energies haven't been checked against measurements. HSE06's value rests on elemental Rh, and a hybrid is poorly suited to a metal with partly filled d bands.", "r²SCAN": {"program": "VASP, shifted towards our DFT code", "charge": 0, "energy_eV": 6.6}, "HSE06": {"program": "our DFT code", "charge": 0, "energy_eV": 6.01, "by_charge_with_fermi_level_at_valence_band_top_eV": {"+3": 3.71, "+2": 3.92, "+1": 4.57, "0": 6.01, "−1": 10.5, "−2": 15.46}}, "rev-vdW-DF2": {"program": "VASP, shifted towards our DFT code", "charge": 0, "energy_eV": 6.61}, "agreement": {"on_the_sign": "they agree", "spread_eV": 0.6, "spread_as_percent_of_the_mean_size": 9}}, "explaining_quantities": {"about": "These are for the first supercell, and the charges that came out stable, except those whose energy is only an estimate. Each functional relaxes from the last one's structure, and stops once it's predicted to gain under 8 meV more (16 in r²SCAN, after its first step), so distances may be a few hundredths of an Å off its own minimum, or still the last one's. One k-point can split bonds that should be equal, by as much as 6% for a soft centre in a narrow gap, and so a splitting of that size doesn't show a real distortion. A guest's move off its site may be false too. Orbitals are Kohn–Sham ones at the supercell's one k-point, which misses the band edges, and count from that functional's own valence-band top with no correction for the cell's charge, so they aren't transition levels. The nearest atoms needn't all be bonded.", "host_band_edges_on_r²SCAN's_structure_with_the_mean_potentials_aligned": {"r²SCAN": {"valence_band_top_eV": 0.0, "conduction_band_bottom_eV": 4.39}, "HSE06": {"valence_band_top_eV": -0.78, "conduction_band_bottom_eV": 4.54}}, "host_static_permittivity_in_r²SCAN_principal_values": [26.1, 26.1, 29.2], "r²SCAN": {"moments_and_shares": "within VASP's atomic spheres", "nearest_atoms_of_the_replaced_atom_Å": {"O": [1.9, 1.9, 1.9, 1.9, 1.9, 1.9]}, "by_charge": {"+3": {"nearest_atoms_Å": {"O": [1.91, 1.91, 1.91, 1.91, 1.91, 1.91]}, "guest_off_its_site_Å": 0.0, "largest_move_of_a_host_atom_Å": 0.26, "the_cell's_moment_μB": 3, "moment_on_the_guest_μB": 1.33, "highest_filled_orbital": {"eV": -0.15, "percent_on_the_guest": 0}, "lowest_empty_orbital": {"eV": 0.17, "percent_on_the_guest": 48}}, "+2": {"nearest_atoms_Å": {"O": [1.92, 1.92, 1.95, 1.95, 1.95, 1.95]}, "guest_off_its_site_Å": 0.0, "largest_move_of_a_host_atom_Å": 0.11, "the_cell's_moment_μB": 2, "moment_on_the_guest_μB": 1.08, "highest_filled_orbital": {"eV": 0.21, "percent_on_the_guest": 50}, "lowest_empty_orbital": {"eV": 0.54, "percent_on_the_guest": 56}}, "+1": {"nearest_atoms_Å": {"O": [1.96, 1.96, 1.97, 1.97, 1.98, 1.98]}, "guest_off_its_site_Å": 0.0, "largest_move_of_a_host_atom_Å": 0.14, "the_cell's_moment_μB": 1, "moment_on_the_guest_μB": 0.63, "highest_filled_orbital": {"eV": 0.55, "percent_on_the_guest": 58}, "lowest_empty_orbital": {"eV": 0.95, "percent_on_the_guest": 62}}, "0": {"nearest_atoms_Å": {"O": [2.01, 2.01, 2.01, 2.01, 2.01, 2.01]}, "guest_off_its_site_Å": 0.0, "largest_move_of_a_host_atom_Å": 0.15, "the_cell's_moment_μB": 0, "highest_filled_orbital": {"eV": 1.04, "percent_on_the_guest": 65}, "lowest_empty_orbital": {"eV": 4.18, "percent_on_the_guest": 64}}, "-1": {"nearest_atoms_Å": {"O": [2.02, 2.02, 2.03, 2.03, 2.17, 2.17]}, "guest_off_its_site_Å": 0.0, "largest_move_of_a_host_atom_Å": 0.32, "the_cell's_moment_μB": 1, "moment_on_the_guest_μB": 0.79, "highest_filled_orbital": {"eV": 3.47, "percent_on_the_guest": 68}, "lowest_empty_orbital": {"eV": 4.49, "percent_on_the_guest": 66}}, "-2": {"nearest_atoms_Å": {"O": [2.14, 2.14, 2.16, 2.17, 2.17, 2.17]}, "guest_off_its_site_Å": 0.04, "largest_move_of_a_host_atom_Å": 0.34, "the_cell's_moment_μB": 2, "moment_on_the_guest_μB": 1.65, "highest_filled_orbital": {"eV": 3.66, "percent_on_the_guest": 71}, "lowest_empty_orbital": {"eV": 4.83, "percent_on_the_guest": 0}}}}, "HSE06": {"moments_and_shares": "Hirshfeld's and Voronoi's, in our DFT code", "nearest_atoms_of_the_replaced_atom_Å": {"O": [1.9, 1.9, 1.91, 1.91, 1.91, 1.91]}, "by_charge": {"+3": {"nearest_atoms_Å": {"O": [1.89, 1.89, 1.89, 1.89, 1.89, 1.89]}, "guest_off_its_site_Å": 0.0, "largest_move_of_a_host_atom_Å": 0.27, "the_cell's_moment_μB": 3, "moment_on_the_guest_μB": 1.43, "highest_filled_orbital": {"eV": -0.13, "percent_on_the_guest": 0}, "lowest_empty_orbital": {"eV": 1.06, "percent_on_the_guest": 44}}, "+2": {"nearest_atoms_Å": {"O": [1.88, 1.88, 1.93, 1.93, 1.93, 1.93]}, "guest_off_its_site_Å": 0.0, "largest_move_of_a_host_atom_Å": 0.11, "the_cell's_moment_μB": 2, "moment_on_the_guest_μB": 1.11, "highest_filled_orbital": {"eV": -0.08, "percent_on_the_guest": 26}, "lowest_empty_orbital": {"eV": 1.54, "percent_on_the_guest": 51}}, "+1": {"nearest_atoms_Å": {"O": [1.94, 1.94, 1.94, 1.94, 1.98, 1.98]}, "guest_off_its_site_Å": 0.0, "largest_move_of_a_host_atom_Å": 0.13, "the_cell's_moment_μB": 1, "moment_on_the_guest_μB": 0.64, "highest_filled_orbital": {"eV": 0.33, "percent_on_the_guest": 41}, "lowest_empty_orbital": {"eV": 2.2, "percent_on_the_guest": 57}}, "0": {"nearest_atoms_Å": {"O": [2.0, 2.0, 2.0, 2.0, 2.0, 2.0]}, "guest_off_its_site_Å": 0.0, "largest_move_of_a_host_atom_Å": 0.14, "the_cell's_moment_μB": 0, "highest_filled_orbital": {"eV": 0.88, "percent_on_the_guest": 51}, "lowest_empty_orbital": {"eV": 5.72, "percent_on_the_guest": 52}}, "-1": {"nearest_atoms_Å": {"O": [2.03, 2.03, 2.04, 2.04, 2.18, 2.18]}, "guest_off_its_site_Å": 0.0, "largest_move_of_a_host_atom_Å": 0.32, "the_cell's_moment_μB": 1, "moment_on_the_guest_μB": 0.75, "highest_filled_orbital": {"eV": 3.13, "percent_on_the_guest": 58}, "lowest_empty_orbital": {"eV": 5.89, "percent_on_the_guest": 1}}, "-2": {"nearest_atoms_Å": {"O": [2.15, 2.15, 2.17, 2.17, 2.17, 2.17]}, "guest_off_its_site_Å": 0.02, "largest_move_of_a_host_atom_Å": 0.33, "the_cell's_moment_μB": 2, "moment_on_the_guest_μB": 1.58, "highest_filled_orbital": {"eV": 3.59, "percent_on_the_guest": 62}, "lowest_empty_orbital": {"eV": 6.0, "percent_on_the_guest": 0}}}}, "DD-RSH-CAM": {"moments_and_shares": "Hirshfeld's and Voronoi's, in our DFT code", "nearest_atoms_of_the_replaced_atom_Å": {"O": [1.9, 1.9, 1.9, 1.9, 1.91, 1.91]}, "by_charge": {"+4": {"is_settled": false, "nearest_atoms_Å": {"O": [1.85, 1.86, 1.93, 1.93, 1.93, 1.93]}, "guest_off_its_site_Å": 0.0, "largest_move_of_a_host_atom_Å": 0.15, "the_cell's_moment_μB": 2, "moment_on_the_guest_μB": 1.23, "highest_filled_orbital": {"eV": -0.15, "percent_on_the_guest": 1}, "lowest_empty_orbital": {"eV": 2.57, "percent_on_the_guest": 0}}, "+2": {"is_settled": false, "nearest_atoms_Å": {"O": [1.86, 1.87, 1.93, 1.93, 1.93, 1.93]}, "guest_off_its_site_Å": 0.0, "largest_move_of_a_host_atom_Å": 0.1, "the_cell's_moment_μB": 2, "moment_on_the_guest_μB": 1.23, "highest_filled_orbital": {"eV": -0.13, "percent_on_the_guest": 0}, "lowest_empty_orbital": {"eV": 2.75, "percent_on_the_guest": 54}}, "+1": {"is_settled": false, "nearest_atoms_Å": {"O": [1.93, 1.93, 1.93, 1.93, 1.98, 1.98]}, "guest_off_its_site_Å": 0.0, "largest_move_of_a_host_atom_Å": 0.12, "the_cell's_moment_μB": 1, "moment_on_the_guest_μB": 0.7, "highest_filled_orbital": {"eV": 0.14, "percent_on_the_guest": 33}, "lowest_empty_orbital": {"eV": 3.5, "percent_on_the_guest": 60}}, "0": {"is_settled": false, "nearest_atoms_Å": {"O": [1.99, 1.99, 1.99, 1.99, 2.0, 2.0]}, "guest_off_its_site_Å": 0.0, "largest_move_of_a_host_atom_Å": 0.13, "the_cell's_moment_μB": 0, "highest_filled_orbital": {"eV": 0.67, "percent_on_the_guest": 46}, "lowest_empty_orbital": {"eV": 6.98, "percent_on_the_guest": 7}}, "-1": {"is_settled": false, "nearest_atoms_Å": {"O": [2.03, 2.03, 2.04, 2.04, 2.18, 2.18]}, "guest_off_its_site_Å": 0.0, "largest_move_of_a_host_atom_Å": 0.32, "the_cell's_moment_μB": 1, "moment_on_the_guest_μB": 0.78, "highest_filled_orbital": {"eV": 2.9, "percent_on_the_guest": 55}, "lowest_empty_orbital": {"eV": 6.92, "percent_on_the_guest": 0}}, "-2": {"is_settled": false, "nearest_atoms_Å": {"O": [2.16, 2.16, 2.17, 2.17, 2.18, 2.18]}, "guest_off_its_site_Å": 0.01, "largest_move_of_a_host_atom_Å": 0.33, "the_cell's_moment_μB": 2, "moment_on_the_guest_μB": 1.64, "highest_filled_orbital": {"eV": 3.25, "percent_on_the_guest": 60}, "lowest_empty_orbital": {"eV": 7.04, "percent_on_the_guest": 0}}}}}, "structure": {"host": {"relaxed_in": "r²SCAN", "relaxed_by": "our DFT code", "cell": {"a": 5.369, "c": 13.111}, "sites": [["La", "6a", 0, 0, 0.25], ["Al", "6b", 0, 0, 0], ["O", "18e", 0.47, 0, 0.25]], "starting_structure": "a measured one from the Crystallography Open Database"}, "defect_in_r²SCAN": {"supercell_vectors_Å": [[-5.369, 3.1, 8.74], [-5.369, -3.1, -8.74], [0.0, -6.199, 8.74]], "the_16_nearest_atoms_from_the_guest_by_charge_Å": {"+3": [["O", 1.22, -0.73, 1.28], ["O", 1.47, 0.56, -1.09], ["O", -1.22, 0.73, -1.27], ["O", -1.47, -0.55, 1.09], ["O", -0.03, -1.68, -0.91], ["O", 0.03, 1.68, 0.91], ["La", 2.76, 1.59, 1.13], ["La", -2.76, -1.59, -1.13], ["La", 0.01, -0.01, -3.38], ["La", -0.01, 0.01, 3.38], ["La", 2.77, -1.62, -1.12], ["La", 0.0, -3.2, 1.14], ["La", 0.0, 3.21, -1.15], ["La", -2.77, 1.62, 1.13], ["Al", 2.72, 1.57, -2.22], ["Al", -2.72, -1.57, 2.22]], "+2": [["O", 1.45, 0.56, -1.14], ["O", -1.45, -0.56, 1.14], ["O", -0.25, -1.57, -1.13], ["O", 0.25, 1.57, 1.13], ["O", -1.25, 1.02, -1.1], ["O", 1.24, -1.02, 1.1], ["La", 0.0, 0.0, -3.34], ["La", -0.01, 0.01, 3.34], ["La", 0.0, 3.19, -1.12], ["La", -2.76, 1.61, 1.11], ["La", 2.77, 1.58, 1.12], ["La", 2.76, -1.61, -1.11], ["La", 0.0, -3.2, 1.11], ["La", -2.77, -1.59, -1.12], ["Al", 2.72, 1.57, -2.22], ["Al", 2.72, -1.57, 2.21]], "+1": [["O", -1.24, 1.01, -1.13], ["O", 1.24, -1.01, 1.14], ["O", 1.5, 0.54, -1.16], ["O", -1.49, -0.54, 1.17], ["O", -0.27, -1.59, -1.15], ["O", 0.27, 1.59, 1.15], ["La", 0.0, 0.0, -3.3], ["La", -0.01, 0.01, 3.31], ["La", -2.73, -1.57, -1.11], ["La", 0.01, 3.16, -1.11], ["La", -0.01, -3.16, 1.11], ["La", 2.74, 1.57, 1.11], ["La", 2.73, -1.59, -1.11], ["La", -2.73, 1.59, 1.11], ["Al", -2.71, -1.57, 2.21], ["Al", 2.71, 1.57, -2.21]], "0": [["O", 1.54, 0.57, -1.16], ["O", -1.54, -0.57, 1.16], ["O", -1.27, 1.05, -1.15], ["O", 1.27, -1.05, 1.15], ["O", 0.27, 1.63, 1.14], ["O", -0.27, -1.63, -1.14], ["La", 0.0, -0.01, -3.26], ["La", 0.0, 0.01, 3.26], ["La", 2.71, 1.56, 1.09], ["La", -2.71, -1.56, -1.09], ["La", 2.7, -1.57, -1.09], ["La", -2.71, 1.57, 1.09], ["La", 0.01, 3.13, -1.09], ["La", 0.0, -3.13, 1.09], ["Al", -2.71, -1.57, 2.21], ["Al", 2.71, 1.57, -2.21]], "-1": [["O", 1.49, 0.56, -1.25], ["O", -1.49, -0.55, 1.25], ["O", -1.35, 1.09, -1.05], ["O", 1.35, -1.09, 1.05], ["O", -0.38, -1.74, -1.24], ["O", 0.37, 1.74, 1.24], ["La", 0.02, -0.03, -3.21], ["La", -0.02, 0.03, 3.22], ["La", -0.01, 3.1, -1.06], ["La", 2.67, -1.56, -1.08], ["La", 0.01, -3.1, 1.07], ["La", -2.67, 1.57, 1.08], ["La", 2.69, 1.55, 1.07], ["La", -2.7, -1.54, -1.07], ["Al", -2.71, -1.56, 2.2], ["Al", 2.7, 1.56, -2.2]], "-2": [["O", 1.63, 0.52, -1.28], ["O", -1.41, 1.2, -1.07], ["O", -0.39, -1.78, -1.16], ["O", 0.39, 1.69, 1.3], ["O", -1.61, -0.59, 1.32], ["O", 1.4, -1.19, 1.16], ["La", 0.02, -0.04, -3.11], ["La", -0.01, -0.01, 3.18], ["La", 0.0, 3.06, -1.03], ["La", -2.65, 1.51, 1.08], ["La", 2.67, -1.57, -1.01], ["La", 2.68, 1.51, 1.09], ["La", -2.68, -1.56, -1.02], ["La", 0.0, -3.07, 1.09], ["Al", -2.74, 1.58, -2.19], ["Al", 2.75, 1.55, -2.2]]}}}, "notes": {"on all the methods": ["Charges from +4 to −2 were calculated, in a supercell of 80 atoms whose images lie 10.7 Å apart. There, at one mean-value k-point, away from Γ, VASP relaxed 67 defect structures with PBEsol, and then, with r²SCAN, the best at each charge that the defect held. A relaxation stops, often at its first step in the second functional, once it is predicted to gain under 4 meV more in the first or 8 meV in the second (16 after its first step), and that gain is counted. One that runs out of steps may have up to 50 meV left. The size correction (after Kumagai and Oba) uses a static permittivity of 26 to 29 by axis. Of the structures in PBEsol, 36 began from random distortions, at charges of +4, +3, +2, +1, 0, −1 and −2. Where PBEsol left other forms near the best there, the lowest few were relaxed in r²SCAN too. Last, two in PBEsol began from the best structure of a nearby charge. That stage found no clearly lower state that is counted. Afterwards the best structure was relaxed again in r²SCAN with another net moment: 2 μB at +4, 4 μB at +4, 3 μB at +3 and 2 μB at −2. Such starting structures were picked by the spins that a hybrid or a second code had found in a first pass, by close d orbitals, or by the next charge's new spin. That gave a lower state, in the first supercell by 0.23 eV at +3 (from 1 to 3 μB) and 0.70 eV at −2 (from 0 to 2 μB). With 2 μB at +4 and 4 μB at +4 it came to no usable end.", "An electron that might trap itself beside it wasn't sought.", "Only the nearest neighbours are listed, so longer bonds may be left out.", "Every value leaves out spin–orbit coupling, which in r²SCAN hardly changes the host's gap.", "The host was relaxed with its symmetry kept. On a coarser k-mesh that both codes took, VASP's gap with the supercell's PAW files differs from our DFT code's in HSE06 by +0.005 eV (+0.1%), and in DD-RSH-CAM by +0.012 eV (+0.2%).", "DD-RSH-CAM's share of exact exchange comes from the electronic permittivity in r²SCAN, and wasn't made self-consistent. Fitted to the screening in the random-phase approximation on r²SCAN's bands, its inverse range is 1.53 Å⁻¹.", "The search can still miss a lower structure. In 91 settled defects of a random sample, twelve further random starting structures at each charge that they held lowered the least energy at some Fermi level by over 0.1 eV in 11, in r²SCAN's first supercell. The median of those falls was 0.4 eV (17% of the gap), and the largest 1.9 eV. Counting unstable charges too, 27 of 424 states fell by over 0.1 eV. This record's values include no such further random structures.", "To scale any error here, 0.1 eV is 1.9% of this crystal's gap in HSE06. The tests and other runs of ours that the methods' notes cite mostly used earlier builds of the programs."], "on r²SCAN": ["At a charge of +4, HSE06's search found another spin lower, by up to 1.05 eV. That may not have been run or counted in r²SCAN, so its energy there may be too high, and a level wrong or missing.", "Aligned by the mean electrostatic potential, HSE06's valence-band top lies 0.78 eV below r²SCAN's, and its conduction-band bottom 0.14 eV above r²SCAN's, whose gap is 4.39 eV with the supercell's settings. Unless it is said below, a deep level stays put while those edges move, so its depth changes by that edge's shift.", "With r²SCAN, VASP also relaxed the states that are stable or nearly so in a larger supercell, of 200 atoms whose images lie 14.2 Å apart, and corrected them likewise. That changed their energies by −0.15 eV at +4, +0.02 eV at +3, +0.07 eV at +2, +0.03 eV at +1, +0.01 eV at 0, +0.02 eV at −1 and −0.02 eV at −2. The results include those changes, while the structures and the relaxation that follows a capture are the first cell's. Any other charge takes the change of the nearest one that was repeated. Counting from the valence-band top, the first cell alone gave (+3/+2) at 0.60 eV; (+2/+1) at 1.13 eV; (+1/0) at 1.70 eV; (0/−1) at 4.62 eV; (−1/−2) at 4.98 eV.", "At a charge of 0, it has 6 O at 2.01 Å, where Al had 6 O at 1.90 Å. At a charge of −1, with one unpaired electron and 79% of the atoms' spin on one Rh, it has 6 O at 2.02 to 2.17 Å, where Al had 6 O at 1.90 Å. At a charge of +1, with one unpaired electron and 64% of the atoms' spin on one Rh, it has 6 O at 1.97 Å, where Al had 6 O at 1.90 Å. At a charge of +2, with two unpaired electrons and 56% of the atoms' spin on one Rh, it has 6 O at 1.92 to 1.95 Å, where Al had 6 O at 1.90 Å. At a charge of −2, with two unpaired electrons and 80% of the atoms' spin on one Rh, it has 6 O at 2.14 to 2.17 Å, where Al had 6 O at 1.90 Å.", "At a charge of +1 the defect can capture an electron from the conduction-band bottom, which frees 3.63 eV. The atoms then move, by 1.6 amu^½ Å in mass-weighted distance, and give 0.75 eV to phonons, so the emission peaks at 2.88 eV. Of that relaxation, 0.39 eV is the correction for the cell's size, mostly for the ions' polarisation beyond it. The motion and its forces are only those within the cell. By the forces that set off that motion, the phonons' mean energy is 75 meV, and so the Huang–Rhys factor is 10.0. That makes the band 0.56 eV wide at half its height in the cold, and 0.59 eV at 300 K. The two states' parabolas cross 2.8 eV up, which is the classical barrier to capture without light. Any error in HSE06's gap passes into these energies. Stiff modes rule the phonons' mean energy, so the Huang–Rhys factor is a lower bound. This isn't the light of a transition within Rh's own d or f shells, which wasn't calculated. In our tests of an earlier version of this method in GaN, emission peaks were 0.15 to 0.9 eV too low, or 4 to 26% of its gap.", "At a charge of +4 at least one starting structure didn't settle, or moved atoms too far out for this cell, and is left out. Where Rh has a partly filled d or f shell, its levels are less sure, since r²SCAN misplaces such a shell. At a charge of +4 a state with four unpaired electrons lay lowest in PBEsol, but had some of its charge in a band. So the one that was kept, with no unpaired electrons, may be an excited state, and that charge more stable than it seems. Much of the conduction-band bottom lies on La, whose 4f levels r²SCAN misplaces, so the defect's levels are less sure than usual. The search stops at a charge of −2, though the defect may have room for more electrons. So a level may be missing, and the formation energy too high where the Fermi level is high.", "No formation energy is given at a charge of +4, where the spin that lay lowest in PBEsol had some of its charge in a band, so that the one that was kept may be an excited state.", "O₂ is taken as no richer than at 1000 K and 1 bar, and all else is at 0 K. With the Fermi level less than 1.21 eV above the valence-band top, or less than 0.30 eV below the conduction-band bottom, its energy is below zero, so it would form until it had pushed the Fermi level back.", "The level (+3/+2) lies inside r²SCAN's own valence band, and would leave the gap if it moved with that edge to HSE06's. Its structure at a charge of +3 isn't described here, and may differ by bonds that are broken or made. HSE06 often makes so wide a gap too narrow, by a few tenths of an eV or, in the widest, by over 2 eV, so levels may lie further from one edge or both than is given, and one just inside the true gap may be missed. The edges' error also passes into the formation energies of charged states, and of those with a shallow or localised carrier.", "The chemical potentials rest on energies at 0 K in r²SCAN, by our DFT code, of the elements, the host and any competing phases, each relaxed within its symmetry and searched for lower magnetic states in small cells. Those phases were picked from lists of known and predicted crystals by earlier calculations and learned potentials' estimates, so one may have been missed. Unmeasured cells that seem to be only the host with a little of the guest weren't counted.", "The formation energy depends only on the difference between the two chemical potentials, and other pairs may give the same."], "on HSE06": ["Our DFT code then relaxed the perfect cell and eleven of the defect's structures in HSE06, on the same lattice. The perfect cell's atoms moved by up to 0.03 Å, which gained 0.03 eV, and the defect's structures were given the same moves beforehand. The valence-band top and the gap of 5.48 eV are HSE06's by our DFT code for the crystal's own cell, whose atoms were relaxed likewise, but on a k-mesh and with its symmetry kept. That widened the gap by 0.16 eV.", "At each structure's end our DFT code searched for a lower electronic state, with the net spin free. The atoms were held in that search, so it can miss a state that is lower only once they have moved. At a charge of +4 the state that counts is that search's, with four unpaired electrons, and lies 1.05 eV below the state with no net spin from which the search began, which is part of its gain on relaxing.", "At a charge of +4 the defect was also relaxed from the structure and spin that it has in DD-RSH-CAM, which gave no clearly lower state that it holds tightly.", "With r²SCAN, VASP also relaxed the states that are stable or nearly so in a larger supercell, of 200 atoms whose images lie 14.2 Å apart, and corrected them likewise. That changed their energies by −0.15 eV at +4, +0.02 eV at +3, +0.07 eV at +2, +0.03 eV at +1, +0.01 eV at 0, +0.02 eV at −1 and −0.02 eV at −2. HSE06 wasn't run in that cell, and its energies at those charges are given the same changes. Any other charge takes the change of the nearest one that was repeated.", "As the Fermi level rises through the gap, the defect's charge goes from +3 to +2, then +1, then 0, then −1, then −2. (+3/+2) lies 0.20 eV above the valence-band top and 5.28 eV below the conduction-band bottom. (+2/+1) lies 0.66 eV above the valence-band top and 4.82 eV below the conduction-band bottom. (+1/0) lies 1.44 eV above the valence-band top and 4.04 eV below the conduction-band bottom. (0/−1) lies 4.49 eV above the valence-band top and 0.99 eV below the conduction-band bottom. (−1/−2) lies 4.95 eV above the valence-band top and 0.53 eV below the conduction-band bottom.", "Counting from the valence-band top, the study from r²SCAN's energies, in HSE06's gap of 5.32 eV on r²SCAN's structure, has (+3/+2) at 0.66 eV; (+2/+1) at 1.09 eV; (+1/0) at 1.69 eV; (0/−1) at 4.63 eV; (−1/−2) at 4.93 eV.", "At a charge of 0, it has 6 O at 2.00 Å, where Al had 6 O at 1.91 Å. At a charge of +1, with one unpaired electron and 63% of the atoms' spin on one Rh, it has 6 O at 1.94 to 1.98 Å, where Al had 6 O at 1.91 Å. At a charge of −1, with one unpaired electron and 76% of the atoms' spin on one Rh, it has 6 O at 2.03 to 2.18 Å, where Al had 6 O at 1.91 Å. At a charge of +2, with two unpaired electrons and 56% of the atoms' spin on one Rh, it has 6 O at 1.88 to 1.93 Å, where Al had 6 O at 1.91 Å. At a charge of −2, with two unpaired electrons and 79% of the atoms' spin on one Rh, it has 6 O at 2.16 Å, where Al had 6 O at 1.91 Å.", "The defect's own relaxation in HSE06 gained 1.24 eV at +4, 0.09 eV at +3, 0.08 eV at +2, 0.07 eV at +1, 0.03 eV at 0, 0.02 eV at −1 and 0.03 eV at −2.", "At a charge of +1 the defect can capture an electron from the conduction-band bottom, which frees 4.04 eV. The atoms then move, by 1.5 amu^½ Å in mass-weighted distance, and give 0.87 eV to phonons, so the emission peaks at 3.18 eV. Of that relaxation, 0.40 eV is the correction for the cell's size, mostly for the ions' polarisation beyond it. The motion and its forces are only those within the cell. By the forces that set off that motion, the phonons' mean energy is 82 meV, and so the Huang–Rhys factor is 11. That makes the band 0.63 eV wide at half its height in the cold, and 0.65 eV at 300 K. The two states' parabolas cross 2.9 eV up, which is the classical barrier to capture without light. Any error in HSE06's gap passes into these energies. Stiff modes rule the phonons' mean energy, so the Huang–Rhys factor is a lower bound. This isn't the light of a transition within Rh's own d or f shells, which wasn't calculated. This hybrid's light, as it's calculated here, wasn't checked against measurement.", "At a charge of +4 at least one starting structure didn't settle, or moved atoms too far out for this cell, and is left out. Where Rh has a partly filled d or f shell, its levels are less sure, since its starting structures and spins come from semilocal functionals, and a hybrid too can misplace such a shell. Much of the conduction-band bottom lies on La, whose 4f levels r²SCAN misplaces, so the defect's levels are less sure than usual. That near the valence-band top, and at so high a charge, (+3/+2) may not lie in the gap at all, given the error of the correction for the cell's size. The search stops at a charge of −2, though the defect may have room for more electrons. So a level may be missing where the Fermi level is high.", "HSE06 often makes so wide a gap too narrow, by a few tenths of an eV or, in the widest, by over 2 eV, so levels may lie further from one edge or both than is given, and one just inside the true gap may be missed."], "on DD-RSH-CAM": ["Our DFT code then relaxed the perfect cell and ten of the defect's structures in DD-RSH-CAM, on the same lattice. The perfect cell's atoms moved by up to 0.02 Å, which gained 0.02 eV, and the defect's structures were given the same moves beforehand. The valence-band top and the gap of 6.42 eV are DD-RSH-CAM's by our DFT code for the crystal's own cell, whose atoms were relaxed likewise, but on a k-mesh and with its symmetry kept. That widened the gap by 0.10 eV. DD-RSH-CAM's share of exact exchange falls from 100% at short range to 23% at long range, which is the inverse of the crystal's electronic permittivity, and is half way between at 0.3 Å.", "At a charge of +4 the last holes include some on the host's atoms, up to 4.3 Å from the guest. Their level of 0.62 eV is hardly deeper, if at all, than that of a hole in the perfect crystal, which we estimate at 0.81 eV. So that charge isn't counted. Whether a charge more positive than +2 is stable isn't known.", "At each structure's end our DFT code searched for a lower electronic state, with the net spin free. The atoms were held in that search, so it can miss a state that is lower only once they have moved. At a charge of +4 the state that counts is that search's, with two unpaired electrons, and lies 1.92 eV below the state with no net spin from which the search began, which is part of its gain on relaxing.", "With r²SCAN, VASP also relaxed the states that are stable or nearly so in a larger supercell, of 200 atoms whose images lie 14.2 Å apart, and corrected them likewise. That changed their energies by −0.15 eV at +4, +0.02 eV at +3, +0.07 eV at +2, +0.03 eV at +1, +0.01 eV at 0, +0.02 eV at −1 and −0.02 eV at −2. DD-RSH-CAM wasn't run in that cell, and its energies at those charges are given the same changes. Any other charge takes the change of the nearest one that was repeated.", "As the Fermi level rises through the gap, the defect's charge seems to go from +4 to +2, then +1, then 0, then −1, then −2. (+4/+2) isn't settled, and came out 0.62 eV above the valence-band top and 5.80 eV below the conduction-band bottom. It takes more than one electron at once, but there the charge +3 lies 0.09 eV higher, so near that a negative U isn't shown. (+2/+1) lies 1.10 eV above the valence-band top and 5.32 eV below the conduction-band bottom. (+1/0) lies 1.92 eV above the valence-band top and 4.50 eV below the conduction-band bottom. (0/−1) lies 5.04 eV above the valence-band top and 1.38 eV below the conduction-band bottom. (−1/−2) lies 5.47 eV above the valence-band top and 0.94 eV below the conduction-band bottom.", "Counting from the valence-band top, the study from r²SCAN's energies, in HSE06's gap of 5.3 eV, has (+3/+2) at 0.66 eV; (+2/+1) at 1.09 eV; (+1/0) at 1.69 eV; (0/−1) at 4.63 eV; (−1/−2) at 4.93 eV. That puts (+3/+2) 4.66 eV, (+2/+1) 4.23 eV, (+1/0) 3.63 eV, (0/−1) 0.69 eV and (−1/−2) 0.39 eV below HSE06's conduction-band bottom.", "At a charge of 0, it has 6 O at 1.99 Å, where Al had 6 O at 1.90 Å. At a charge of +1, with one unpaired electron and 67% of the atoms' spin on one Rh, it has 6 O at 1.93 to 1.98 Å, where Al had 6 O at 1.90 Å. At a charge of −1, with one unpaired electron and 78% of the atoms' spin on one Rh, it has 6 O at 2.03 to 2.18 Å, where Al had 6 O at 1.90 Å. At a charge of +2, with two unpaired electrons and 61% of the atoms' spin on one Rh, it has 6 O at 1.86 to 1.93 Å, where Al had 6 O at 1.90 Å. At a charge of −2, with two unpaired electrons and 80% of the atoms' spin on one Rh, it has 6 O at 2.17 Å, where Al had 6 O at 1.90 Å.", "The defect's own relaxation in DD-RSH-CAM gained 2.08 eV at +4, 0.20 eV at +3, 0.16 eV at +2, 0.10 eV at +1, 0.04 eV at 0, 0.02 eV at −1 and 0.05 eV at −2.", "At a charge of +1 the defect can capture an electron from the conduction-band bottom, which frees 4.50 eV. The atoms then move, by 1.5 amu^½ Å in mass-weighted distance, and give 0.95 eV to phonons, so the emission peaks at 3.55 eV. Of that relaxation, 0.41 eV is the correction for the cell's size, mostly for the ions' polarisation beyond it. The motion and its forces are only those within the cell. By the forces that set off that motion, the phonons' mean energy is 85 meV, and so the Huang–Rhys factor is 11. That makes the band 0.67 eV wide at half its height in the cold, and 0.69 eV at 300 K. The two states' parabolas cross 3.3 eV up, which is the classical barrier to capture without light. Any error in DD-RSH-CAM's gap passes into these energies. Stiff modes rule the phonons' mean energy, so the Huang–Rhys factor is a lower bound. This isn't the light of a transition within Rh's own d or f shells, which wasn't calculated. This hybrid's light, as it's calculated here, wasn't checked against measurement.", "At a charge of +4 at least one starting structure didn't settle, or moved atoms too far out for this cell, and is left out. Where Rh has a partly filled d or f shell, its levels are less sure, since its starting structures and spins come from semilocal functionals, and a hybrid too can misplace such a shell. Much of the conduction-band bottom lies on La, whose 4f levels r²SCAN misplaces, so the defect's levels are less sure than usual. The search stops at a charge of −2, though the defect may have room for more electrons. So a level may be missing where the Fermi level is high.", "In our tests on oxides of Zn, Cd or main-group metals, DD-RSH-CAM's gap was usually wider than the measured one, in nine of them by 0.7 eV on average. So this gap may be too wide, and levels may lie nearer one edge or both than is given.", "The search can miss holes that are trapped on separate anions, and the hybrid was given a further start for them only where its notes say so, on one choice of atoms. So a state with several holes may lie lower than any here, by some tenths of an eV or more, which would move or add levels on the valence band's side.", "No charge more positive than +4 was calculated, though it may reach one, so a level may be missing, and the formation energy too high."]}, "run_times": ["HSE06 single point, with a search for lower states, in our DFT code, 2 runs (80 atoms): 240 to 269 s each on 8 vCPUs (AMD EPYC, Intel Xeon).", "HSE06 relaxation, with a search for lower states, in our DFT code, 12 runs (80 atoms): 300 to 6,107 s each on 8 vCPUs (AMD EPYC, Intel Xeon).", "HSE06 band edges of the host in our DFT code (10 atoms): 9 s on 16 vCPUs (AMD EPYC).", "HSE06 relaxation of the host's own cell in our DFT code (10 atoms): 35 s on 8 vCPUs (Intel Xeon).", "HSE06 band edges of the host in our DFT code (10 atoms): 36 s on 8 vCPUs (Intel Xeon).", "DD-RSH-CAM single point, with a search for lower states, in our DFT code, 2 runs (80 atoms): 349 to 541 s each on 8 vCPUs (AMD EPYC, Intel Xeon).", "DD-RSH-CAM relaxation, with a search for lower states, in our DFT code, 11 runs (80 atoms): 354 to 11,464 s each on 8 vCPUs (AMD EPYC, Intel Xeon).", "DD-RSH-CAM band edges of the host in our DFT code (10 atoms): 19 s on 16 vCPUs (AMD EPYC).", "DD-RSH-CAM relaxation of the host's own cell in our DFT code (10 atoms): 54 s on 8 vCPUs (Intel Xeon).", "DD-RSH-CAM band edges of the host in our DFT code (10 atoms): 38 s on 8 vCPUs (AMD EPYC).", "HSE06 single point of a reference in our DFT code, 2 runs (1 atoms): 11 to 18 s each on 8 vCPUs (AMD EPYC).", "r²SCAN single point, with a search for lower states, in our DFT code, 7 runs (80 atoms): 42 to 583 s each on 8 vCPUs (AMD EPYC, Intel Xeon).", "r²SCAN single point of a reference in our DFT code, 2 runs (1 atoms): 3 s each on 8 vCPUs (AMD EPYC).", "G₀W₀ of the host in our DFT code (10 atoms): 23 s on 16 vCPUs (Intel Xeon).", "G₀W₀ of a doped supercell in our DFT code (80 atoms): 67 s on 16 vCPUs (AMD EPYC)."]}